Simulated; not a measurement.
{"formula": "Zr4AuInN2", "space_group": "P-6m2", "property": "electric field gradients and quadrupole couplings", "method": {"name": "r²SCAN", "program": "dft", "known_error": "These runs use's own PAW data, which differ from the ground state's."}, "notes": ["The gradients are for atoms at rest. Vzz is the tensor's principal value of largest size. A coupling is the size of eQVzz/h, for the isotope's tabulated quadrupole moment Q (Stone, IAEA, INDC(NDS)-0833, 2021). A site's number counts its element's sites in the structure's order.", "Spin–orbit coupling is left out, which can move the gradients at and beside Au and In. In our tests it moved some heavy elements' by next to nothing, and Bi's in Bi₂Se₃ by over half.", "At Zr1, Zr2, In and N, a coarser mesh of k-points may change the gradient by up to a quarter, or by 0.04 × 10²¹ V/m² where it is small."], "structure": {"cell": {"a": 3.306, "c": 14.372}, "sites": [["Zr", "2g", 0, 0, 0.3281], ["Zr", "2h", "1/3", "2/3", 0.1557], ["Au", "1a", 0, 0, 0], ["In", "1d", "1/3", "2/3", 0.5], ["N", "2i", "2/3", "1/3", 0.2413]], "relaxed_in": "r²SCAN", "starting_structure": "a calculated one from the Open Quantum Materials Database"}, "values": {"sites": {"Zr1": {"Vzz_1e21_V_per_m2": 3.53, "asymmetry": 0.0, "isotope": "91Zr", "quadrupole_coupling_size_MHz": 15.0, "highest_NQR_line_MHz": 4.51}, "Zr2": {"Vzz_1e21_V_per_m2": 3.25, "asymmetry": 0.0, "isotope": "91Zr", "quadrupole_coupling_size_MHz": 13.8, "highest_NQR_line_MHz": 4.15}, "Au": {"Vzz_1e21_V_per_m2": -51.4, "asymmetry": 0.0, "Vzz_axis": "along c", "isotope": "197Au", "quadrupole_coupling_size_MHz": 680, "highest_NQR_line_MHz": 340}, "In": {"Vzz_1e21_V_per_m2": -25.5, "asymmetry": 0.0, "isotope": "115In", "quadrupole_coupling_size_MHz": 476, "highest_NQR_line_MHz": 79.4}, "N": {"Vzz_1e21_V_per_m2": -0.47, "asymmetry": 0.0, "isotope": "14N", "quadrupole_coupling_size_MHz": 0.235, "highest_NQR_line_MHz": 0.176}}}, "ground_state": {"method": "r²SCAN", "program": "dft", "energy_above_hull_meV_per_atom": 55, "magnetic_order": "none"}, "notes_on_the_results": {"notes": ["By Löwdin's projections in the DFT code, Au's d orbitals hold 9.56 electrons, and dxy + dx²−y² − (dxz + dyz)/2 − dz² is +0.09, with z along the axis of Vzz. These counts move charge from anions to cations, so they compare only between sites with like neighbours, and to about 0.03 electron. A positive imbalance makes Vzz more positive, but uneven p orbitals, which aren't counted, often outweigh it.", "The gradient at Au is less sure than the known error says. Those of linear gold(I) were 11 to 38% too small, and those of square-planar gold(III) up to 1.9 mm/s off, most of all where the measured one is near zero."]}, "run_times": {"this_property": ["r²SCAN single point with electric field gradients (8 atoms, 3,750 k-points): 1.9 min on 4 vCPUs (Intel Xeon).", "r²SCAN single point with electric field gradients on a coarser k-mesh as a check (8 atoms, 1,805 k-points): 47 s on 4 vCPUs (Intel Xeon).", "r²SCAN single point (8 atoms, 900 k-points): 20 s on 4 vCPUs (AMD EPYC).", "Together these used 12 vCPU-minutes."]}}